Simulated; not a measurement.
{"formula": "Rb3InP2", "space_group": "P-1", "property": "Bader charges", "method": {"name": "r²SCAN+rVV10, with Bader's analysis of the density", "program": "our DFT code", "known_error": "In our tests on over 100 crystals, our DFT code's and VASP's mean charges of an element differed by 0.01 e in the median, and by about 0.3 e at most, in perchlorates, where our DFT code's match a calculation with all the electrons."}, "notes": ["Sites are numbered by element in the order of the structure's list, and are given only where an element's atoms differ by 0.05 e or more.", "A Bader charge is not an oxidation state: in a salt it's usually smaller, and in an alloy it also counts how the atoms share the space.", "Our own script averages the atoms' charges, and gives any maximum of the density on a bond between two like atoms of a non-metal or metalloid to those atoms."], "caution": "The crystal's structure or ground state is in some doubt; see the notes after the results.", "values": {"mean_charges_e": {"Rb": 0.74, "In": 0.66, "P": -1.44}, "charges_of_unlike_sites_e": {"In1": 0.56, "In2": 0.78, "In3": 0.75, "In4": 0.54, "P1": -1.48, "P2": -1.45, "P3": -1.37, "P4": -1.37, "P5": -1.47, "P6": -1.44, "P7": -1.46, "P8": -1.46}, "mean_basin_volumes_Å3": {"Rb": 31.0, "In": 25.0, "P": 43.5}}, "structure": {"cell": {"a": 9.358, "b": 12.437, "c": 15.808, "alpha": 97.32, "beta": 106.85, "gamma": 106.39}, "sites": [["Rb", "2i", 0.0209, 0.0976, 0.1964], ["Rb", "2i", 0.0206, 0.2654, 0.82], ["Rb", "2i", 0.0786, 0.3938, 0.0918], ["Rb", "2i", 0.1474, 0.5871, 0.4746], ["Rb", "2i", 0.1628, 0.0782, 0.6541], ["Rb", "2i", 0.2149, 0.5856, 0.756], ["Rb", "2i", 0.3171, 0.8798, 0.4819], ["Rb", "2i", 0.3317, 0.7449, 0.119], ["Rb", "2i", 0.3845, 0.8781, 0.9143], ["Rb", "2i", 0.3971, 0.3964, 0.3562], ["Rb", "2i", 0.4171, 0.0628, 0.2513], ["Rb", "2i", 0.4637, 0.4226, 0.8053], ["In", "2i", 0.0762, 0.2314, 0.4422], ["In", "2i", 0.1746, 0.1083, 0.0113], ["In", "2i", 0.4229, 0.3545, 0.0085], ["In", "2i", 0.4384, 0.2827, 0.5788], ["P", "2i", 0.1234, 0.8994, 0.0384], ["P", "2i", 0.1885, 0.8048, 0.6602], ["P", "2i", 0.2303, 0.3778, 0.5906], ["P", "2i", 0.2765, 0.1284, 0.4316], ["P", "2i", 0.2858, 0.5112, 0.9624], ["P", "2i", 0.2937, 0.6588, 0.3129], ["P", "2i", 0.3139, 0.1547, 0.8907], ["P", "2i", 0.3737, 0.2773, 0.1485]], "relaxed_in": "r²SCAN+rVV10", "starting_structure": "a calculated one from the Materials Project"}, "ground_state": {"method": "r²SCAN+rVV10", "program": "our DFT code", "energy_above_hull_meV_per_atom": 5, "magnetic_order": "none"}, "notes_on_the_results": {"notes": ["The remaining notes are on the crystal's structure and ground state.", "The crystal lies 5 meV per atom above another structure of this formula, one built by analogy with a form of K₃InP₂, in space group Ibam.", "At its size, the gap in r²SCAN+rVV10 is typically 20 to 40% too narrow, by our tests, and can be under half the real one."]}, "run_times": {"this_property": ["Our DFT code, r²SCAN+rVV10 single point with Bader charges (48 atoms, 24 k-points): 77 s on 16 vCPUs (AMD EPYC)."]}}